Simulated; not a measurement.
{"formula": "La(SeO4)Cl", "space_group": "C2/m", "property": "orbital make-up of the electronic states", "method": {"name": "r²SCAN, with Löwdin's projections of the states", "program": "our DFT code", "known_error": "In our tests on 61 crystals, our DFT code and VASP agreed within 0.05 eV on a centre and 1 point on a share nine times in ten, but another choice of orbitals often changes a share by 10 to 60% of itself, and typically moves a centre by 0.1 eV, or by 0.3 for an early metal's d and 0.7 for a metal's p."}, "notes": ["Our DFT code projects the states on free atoms' orbitals, made orthogonal by Löwdin's method, and our own script averages over energy, so counts and shares are approximate.", "A shell's centre is the mean energy of the middle 80% of its filled states, over all its element's atoms, and its marks are the means around their 10% and 90% points. Its count includes its share of the bonds, so a formally empty shell has one too.", "What a shell has below the lowest energy that is counted, as in the 2s bands of N, O and F, is left out, so its count can be short.", "Energies are from the valence-band top, and states are counted down to −12 eV. A shell may have gaps between its marks, so its centre is a mean and needn't be a level. Weight in a distant band can pull a mark far out, and the centre too.", "The shares of the highest filled and the lowest empty state are means over any states that are degenerate with them. Those within 0.3 eV can differ, since a flatter band nearby can outweigh that state.", "The rest of the states lies in shells that aren't named, such as most elements' outer s, or in no orbital, as between the atoms. Most metals' empty p shells aren't projected on, so their neighbours' counts and shares take in part of that weight.", "The d shell of La is wide enough to take in part of the neighbours' states, so its weight in the filled states can be too high.", "The f shell of La is empty in the free atom, so its count is mixed in from other states, and its weight in the filled states depends much on the projection.", "r²SCAN puts the empty f levels of La too low, so their share of the lowest empty states can be too high.", "These states are calculated without spin–orbit coupling, which would split Se 4p.", "The remaining notes are on the crystal's structure and ground state.", "The gap in r²SCAN is typically 20 to 30% too narrow, by our tests."], "structure": {"cell": {"a": 10.283, "b": 7.422, "c": 6.891, "beta": 104.22}, "sites": [["La", "4i", 0.2252, 0, 0.1391], ["Se", "4i", 0.3645, 0, 0.7371], ["Cl", "4i", 0.0252, 0, 0.7654], ["O", "4i", 0.2823, 0, 0.5038], ["O", "4i", 0.4749, 0, 0.239], ["O", "8j", 0.1826, 0.3275, 0.1415]], "relaxed_in": "r²SCAN", "starting_structure": "a calculated one from the Alexandria database"}, "values": {"filled_shells": {"La 5d": {"electrons_per_atom": 1.1, "centre_eV": -3.21, "lower_mark_eV": -7.1, "upper_mark_eV": -0.9}, "La 4f": {"electrons_per_atom": 0.2, "centre_eV": -2.1, "lower_mark_eV": -5.8, "upper_mark_eV": -0.5}, "Se 4p": {"electrons_per_atom": 1.4, "centre_eV": -6.18, "lower_mark_eV": -6.5, "upper_mark_eV": -4.7}, "Cl 3p": {"electrons_per_atom": 5.4, "centre_eV": -0.84, "lower_mark_eV": -1.9, "upper_mark_eV": -0.3}, "O 2p": {"electrons_per_atom": 4.8, "centre_eV": -2.98, "lower_mark_eV": -6.4, "upper_mark_eV": -1.3}}, "shares_within_0.3_eV_of_the_valence_band_top_percent": {"Cl 3p": 92, "La 5d": 3, "O 2p": 2, "La 4f": 2, "the rest": 2}, "shares_within_0.3_eV_of_the_conduction_band_bottom_percent": {"O 2p": 26, "La 4f": 24, "La 5d": 13, "the rest": 36}, "shares_of_the_highest_filled_state_percent": {"Cl 3p": 92, "La 5d": 3, "O 2p": 2, "La 4f": 2, "the rest": 2}, "shares_of_the_lowest_empty_state_percent": {"O 2p": 26, "La 4f": 20, "La 5d": 18, "the rest": 36}}, "ground_state": {"method": "r²SCAN", "program": "our DFT code", "energy_above_hull_meV_per_atom": 0, "magnetic_order": "none"}, "run_times": {"this_property": ["Our DFT code, r²SCAN single point with density of states (14 atoms, 100 k-points, 900-point k-mesh for the density of states): 41 s on 16 vCPUs (Intel Xeon)."]}}